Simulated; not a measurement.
{"formula": "BiF3", "space_group": "Pnma", "property": "surface energy and band edges", "of": {"face": "(0 0 1)", "termination": "F (out of 3 F), with 2 F (out of 3 F) at 1.13 Å and Bi at 1.64 Å beneath it as cut"}, "method": {"name": "r²SCAN on a slab, with HSE06 for the band edges that are marked so", "program": "dft", "known_error": "In our tests on ten faces, ionisation energies were on average 0.4 eV off in HSE06 and 0.8 in r²SCAN, and up to 1.1 and 1.7 too low (MgO), and seven faces' affinities 0.3 and 0.4 eV off on average, and up to 0.9 and 1.2; the surface energy is untested."}, "notes": ["The band edges are the crystal's own, and leave out the face's states in the gap.", "The cut isn't flat, but goes round some atoms.", "The cut breaks 13.0 Bi–F (2.27 to 2.43 Å) bonds per nm², for the two new faces together.", "The slab is bare and stoichiometric. A learned potential (PET-OMat) chose its cut and starting positions, from which r²SCAN relaxed it, with its middle held. A reconstruction may have been missed.", "The remaining notes are on the crystal's structure and ground state.", "Without spin–orbit coupling, the gap in r²SCAN of a compound of Pb, Bi or Po can be far wider than the real one, as it is in PbTe and Bi₂Te₃.", "With spin–orbit coupling a gap in r²SCAN is usually too narrow, so it needn't be nearer the real one than the gap without."], "values": {"surface_energy_J_per_m2": 0.53, "ionisation_energy_eV": 8.24, "electron_affinity_eV": 2.93, "ionisation_energy_hse06_eV": 8.87, "electron_affinity_hse06_eV": 2.7, "gap_at_face_eV": 5.05, "empty_surface_states_below_conduction_bottom_eV": 0.27, "tensile_surface_stress_averaged_over_directions_N_per_m": -0.1, "outer_atoms_move_out_from_slab_middle_A": {"F": 0.08}}, "structure": {"cell": {"a": 6.554, "b": 7.05, "c": 4.814}, "sites": [["Bi", "4c", 0.1373, 0.25, 0.0358], ["F", "4c", 0.4633, 0.25, 0.8759], ["F", "8d", 0.1641, 0.5593, 0.8592]], "relaxed_in": "r²SCAN", "starting_structure": "a calculated one from the Materials Project", "slab": {"atoms": 80, "thickness_A": 24.1, "surface_cell": {"a": 6.55, "b": 7.05, "gamma": 90.0}}}, "ground_state": {"method": "r²SCAN", "program": "dft", "energy_above_hull_meV_per_atom": 0, "magnetic_order": "none"}, "notes_on_the_results": {"notes": ["The values leave out spin–orbit coupling, which takes the crystal's gap from 5.32 to 4.22 eV, and can move both band edges.", "Another cut of this face gives 0.45 J/m²."]}, "run_times": {"this_property": ["The learned potential PET-OMat, first guess at the structure, which DFT may not use (16 atoms): 9 s on 4 vCPUs (AMD EPYC).", "The learned potential PET-OMat, screening and relaxations of candidate slabs, 3 runs (at most 128 atoms): from 59 s (1 face) to 6.4 min (13 faces) on 16 vCPUs, summing to 8.5 min.", "r²SCAN relaxation in a fixed cell, 8 runs (cell with vacuum): from 17 s (48 atoms, 12 k-points, 4 steps) to 66 s (80 atoms, 9 k-points, 8 steps) on 16 vCPUs (AMD EPYC), summing to 5.2 min.", "r²SCAN single point, 8 runs (cell with vacuum): from 13 s (32 atoms, 20 k-points) to 57 s (80 atoms, 12 k-points) on 16 vCPUs (AMD EPYC), summing to 3.6 min.", "r²SCAN single point, 7 runs: from 9 s (16 atoms, 60 k-points) to 36 s (48 atoms, 4 k-points, cell with vacuum) on 4 vCPUs (AMD EPYC), summing to 2.3 min.", "r²SCAN single point with band energies, 4 runs (cell with vacuum): from 30 s (48 atoms, 20 k-points, bands at 22 k-points) to 98 s (80 atoms, 12 k-points, bands at 16 k-points) on 16 vCPUs (AMD EPYC), summing to 4.9 min.", "r²SCAN single point with band energies, 2 runs (16 atoms, bands at 1 k-point): 7 s (36 k-points) and 8 s (54 k-points) on 4 vCPUs (AMD EPYC).", "HSE06 single point with band energies (16 atoms, 36 k-points, bands at 5 k-points): 26 s on 16 vCPUs (AMD EPYC).", "HSE06 single point, 4 runs (cell with vacuum): from 4.0 min (32 atoms, 6 k-points) to 8.2 min (48 atoms, 4 k-points) on 16 vCPUs (AMD EPYC), summing to 27 min.", "Together these used 13 vCPU-hours.", "These runs were for 4 cuts of its faces together."]}}